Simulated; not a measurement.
{"formula": "RbNa2InBr4", "space_group": "P2/m", "property": "spin–orbit splittings at the band edges", "method": {"name": "r²SCAN with spin–orbit coupling", "program": "dft", "known_error": "In our tests on 11 semiconductors with no atom heavier than tellurium, r²SCAN's split-off energies were typically 5% under the measured ones (in Carrier and Wei, arXiv:cond-mat/0403409), while its gaps are usually too narrow, and its spin splittings have had only one test against measurement (Sakano et al., arXiv:1205.3005)."}, "notes": ["The bands, and so the gap, were made self-consistent with spin–orbit coupling, with no atom moved.", "The crystal has an inversion, which with time reversal keeps every level twofold, so no band's spins are split.", "Coordinates of k are in the reciprocal axes of the conventional cell.", "The remaining notes are on the crystal's structure and ground state.", "The gap of a halide in r²SCAN+rVV10 is typically 25 to 35% too narrow, by our tests."], "structure": {"cell": {"a": 7.548, "b": 4.371, "c": 7.968, "beta": 108.44}, "sites": [["Rb", "1a", 0, 0, 0], ["Na", "1f", 0, 0.5, 0.5], ["Na", "1g", 0.5, 0, 0.5], ["In", "1e", 0.5, 0.5, 0], ["Br", "2m", 0.2428, 0, 0.7151], ["Br", "2n", 0.2669, 0.5, 0.2872]], "relaxed_in": "r²SCAN+rVV10", "starting_structure": "a calculated one from the Alexandria database"}, "values": {"r²SCAN_gap_without_the_coupling_eV": 3.05, "r²SCAN_gap_with_the_coupling_eV": 3.01, "valence_top_at": "zone-boundary point k = (0, 0, 0.5)", "conduction_bottom_at": "zone-boundary point k = (0.5, 0.5, −0.5)", "valence_spin_splitting_meV": 0, "valence_spin_splitting_coefficient_α_eV_Å": 0, "conduction_spin_splitting_meV": 0, "conduction_spin_splitting_coefficient_α_eV_Å": 0}, "ground_state": {"method": "r²SCAN+rVV10", "program": "dft", "energy_above_hull_meV_per_atom": 44, "magnetic_order": "none"}, "notes_on_the_results": {"notes": ["Without the coupling, neither edge is a threefold level that lies clear of the other bands, so no split-off energy is given."]}, "run_times": {"this_property": ["r²SCAN single point, 2 runs (8 atoms): 4 s (36 k-points) and 6 s (144 k-points) on 4 vCPUs (AMD EPYC).", "r²SCAN single point with band energies (8 atoms, 36 k-points, bands at 109 k-points): 3 s on 16 vCPUs (AMD EPYC).", "r²SCAN single point with band energies, 2 runs (8 atoms, 36 k-points): 4 s (bands at 17 k-points) and 6 s (bands at 60 k-points) on 4 vCPUs (AMD EPYC).", "r²SCAN+SOC single point with band energies (8 atoms, 36 k-points, with a search for the band edges over many further k-points): 8 s on 16 vCPUs (Intel Xeon).", "Together these used 4.3 vCPU-minutes."]}}